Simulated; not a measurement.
{"formula": "La4Mg3Sn", "space_group": "R-3m", "property": "orbital make-up of the electronic states", "method": {"name": "r²SCAN, with Löwdin's projections of the states", "program": "our DFT code", "known_error": "In our tests on 61 crystals, our DFT code and VASP agreed within 0.05 eV on a centre and 1 point on a share nine times in ten, but another choice of orbitals often changes a share by 10 to 60% of itself, and typically moves a centre by 0.1 eV, or by 0.3 for an early metal's d and 0.7 for a metal's p."}, "notes": ["Our DFT code projects the states on free atoms' orbitals, made orthogonal by Löwdin's method, and our own script averages over energy, so counts and shares are approximate.", "A shell's centre is the mean energy of the middle 80% of its filled states, over all its element's atoms, and its marks are the means around their 10% and 90% points. Its count includes its share of the bonds, so a formally empty shell has one too.", "Energies are from the Fermi level, and states are counted down to −12 eV, or −17 for La 5d, Sn 5s and Sn 5p. A shell may have gaps between its marks, so its centre is a mean and needn't be a level. Weight in a distant band can pull a mark far out, and the centre too.", "Densities of states are of both spins, and are converged to about 5%, except beside narrow peaks and in dips. Those at the Fermi level are averaged over about 0.1 eV, so beside a steep edge they take in its tail.", "The rest of the states lies in shells that aren't named, such as most elements' outer s, or in no orbital, as between the atoms. Most metals' empty p shells aren't projected on, so their neighbours' counts and shares take in part of that weight.", "The d shell of La is wide enough to take in part of the neighbours' states, so its weight in the filled states and at the Fermi level can be too high.", "The f shell of La is empty in the free atom, so its count is mixed in from other states, and its weight in the filled states and at the Fermi level depends much on the projection.", "These states are calculated without spin–orbit coupling, which would split Sn 5p."], "values": {"filled_shells": {"La 5d": {"electrons_per_atom": 2.6, "centre_eV": -1.25, "lower_mark_eV": -3.1, "upper_mark_eV": -0.2}, "La 4f": {"electrons_per_atom": 0.1, "centre_eV": -0.79, "lower_mark_eV": -2.2, "upper_mark_eV": -0.1}, "Sn 5s": {"electrons_per_atom": 1.4, "centre_eV": -7.16, "lower_mark_eV": -7.4, "upper_mark_eV": -6.1}, "Sn 5p": {"electrons_per_atom": 3.0, "centre_eV": -1.86, "lower_mark_eV": -3.1, "upper_mark_eV": -0.8}}, "states_at_the_fermi_level_per_eV_per_atom": 1.01, "mean_states_per_eV_per_atom_in_ranges_from_the_fermi_level": {"−1.5 to 0 eV": 0.78, "−0.3 to 0 eV": 1.13, "0 to 0.3 eV": 0.72, "0 to 1.5 eV": 1.13}, "shares_at_the_fermi_level_percent": {"La 5d": 69, "La 4f": 7, "Sn 5p": 5, "the rest": 19}, "states_at_the_fermi_level_per_eV_per_atom_of_its_element": {"La 5d": 1.41, "La 4f": 0.13, "Sn 5s": 0.028, "Sn 5p": 0.4}}, "structure": {"cell": {"a": 5.608, "c": 27.559}, "sites": [["La", "6c", 0, 0, 0.1265], ["La", "6c", 0, 0, 0.3769], ["Mg", "3a", 0, 0, 0], ["Mg", "6c", 0, 0, 0.2553], ["Sn", "3b", 0, 0, 0.5]], "relaxed_in": "r²SCAN", "starting_structure": "a calculated one from the Alexandria database"}, "ground_state": {"method": "r²SCAN", "program": "our DFT code", "energy_above_hull_meV_per_atom": 43, "magnetic_order": "none"}, "notes_on_the_results": {"notes": ["Within 1.5 eV of the Fermi level the density of states, per eV and atom and averaged over about 0.1 eV, is highest (1.98) at the upper end of that range. Within 1.5 eV of the Fermi level it is lowest (0.45) at +0.45 eV."]}, "run_times": {"this_property": ["Our DFT code, r²SCAN single point with density of states (8 atoms, 8×8×8 k-mesh, 14×14×14 k-mesh for the density of states): 24 s on 16 vCPUs (AMD EPYC)."]}}